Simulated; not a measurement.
{"title": "Selective deposition: binding and first reactions of TiCl₄ [titanium tetrachloride] on amorphous TiO₂ with 4.1 OH per nm²", "notation": "A star marks what is bound to the surface.", "series": [{"series": "Selective deposition: TiCl₄ [titanium tetrachloride] on each surface", "what_changes": "the surface"}, {"series": "Selective deposition: each precursor on amorphous TiO₂ with 4.1 OH per nm²", "what_changes": "the precursor"}], "method": {"slab": "The slab is a free film of fixed area, which a learned potential quenched from the melt and r²SCAN+rVV10 relaxed. Its lower part is held, and its back is bare. r²SCAN+rVV10 chose the places of three split water molecules on top, and found none of the potential's annealed forms lower. For this record DFT relaxed all but the 47 held atoms of the slab's 117 (Ti₃₆H₆O₇₅), in a periodic cell of 13.00 by 13.00 Å at 120° (1.46 nm²) that is 30 Å high.", "dft": "Plane-wave PAW DFT, with a cutoff of 540 eV (around which the plane waves fade out), the Γ point alone, Gaussian smearing of 0.01 eV and a dipole correction. Each gas is one molecule in a box, at the same cutoff. Structures were converged on r²SCAN+rVV10's own forces, to 0.03 eV/Å unless a doubt says otherwise, by our optimiser, in which a learned potential only chooses the next point. Each energy is then a single point with a search for lower electronic states, magnetic ones included. The values in HSE06-D3(BJ), optB88-vdW, rev-vdW-DF2 and ωB97M-V are such single points on r²SCAN+rVV10's structures, and not those methods' own minima or saddles.", "search_for_poses": "Poses of the whole molecule were proposed by the learned potential PET-MAD-S 1.6.0 and another learned potential, from 208 starts and by brief heating. DFT relaxed 6 of the lowest. The bound state is the lowest that stayed whole, of those and of the reactions' own starts, and a lower one may exist.", "search_for_reactions": "The sorts of reaction were chosen by rule, from the molecule's groups and the face's sites. Each was searched with the potential PET-MAD (PET-MAD-S 1.6, learned from r²SCAN without spin), with D3(BJ) added, from many docked starts at a few sites of each kind and from the lowest poses, by climbing from half-made bonds and by driving them. A second search with a learned potential proposed further paths. DFT followed the likeliest paths of the likeliest sorts, going by their tops and by how firmly their products are held. A product is its own path's, and a lower one may lie at another site. A saddle has a negative curvature in DFT, and was followed down on both sides. No barrier was searched for between the gas, the bound state and a path's own start. A lower path, or another reaction altogether, may exist.", "warnings": "The optimiser's points go through the program's interface for dynamics, which can warn of a trajectory's energy whenever the search jumps to an unrelated structure. A real change of electronic state at a given structure shows against its single point, and is then listed as a doubt.", "states": "All of these are r²SCAN+rVV10's, unless a key names another method. An atom's number is its place in the cell, and a bonded neighbour is any atom within about 1.3 times the sum of the covalent radii, which at a saddle can be a mere contact. Energies count from the surface before the step, with any arriving gas far away. An imaginary wavenumber is from DFT's curvature along a direction that the optimiser's model gave, so its size is a lower limit. A slab's gap and edges are those of the whole thin slab at its k-points, surface states and underside included, so they aren't the material's own. Where a molecule has no bound empty level, its LUMO is a state of its box. The dipole is the whole cell's, and is positive where its positive end is on top. Lists of vibrations hold the other atoms still, and so can give a smaller imaginary one. Positions are those of the molecule and the atoms that hold it, with the vacuum along +z."}, "known_errors": ["This method's transition states missed our check against measurements: r²SCAN+rVV10 put 18 of 19, mostly of small molecules on silicon and metals, lower against the gas than experiments do, and was off by 0.38 eV on average (76% of their mean size, or 3.7 decades in a rate at 250 °C), and rev-vdW-DF2 by 0.30 eV (59%). A second check judged r²SCAN+rVV10's mean errors by pass marks that we fixed beforehand. Its measurements are mostly of small molecules, and its desorptions mostly of weakly bound ones, near 200 K. The 55 free-energy barriers to desorption from metals were 22% off, mostly too high, which passes, but is no better than guessing one value for all (rev-vdW-DF2 was 30% off, mostly too low, and misses). Without Au and Ag r²SCAN+rVV10's error is 32%, which would miss. The 31 on bare oxides and graphite were 18% off, which passes (rev-vdW-DF2 was 29% off, and misses). The 20 prefactors of desorption were 1.5 decades off, mostly too high, which only just passes, but is no better than guessing one value for all. The 16 free-energy barriers to a first reaction on metals were 26% off, mostly too low, which misses (rev-vdW-DF2 was 26% off, mostly too low, and misses). The 14 free-energy barriers to a layer's decomposition on metals were 51% off, mostly too high, which misses, and is no better than guessing one value for all (rev-vdW-DF2 was 50% off, and misses). The worst was four times too high, in a perfect layer that left its fragments no free site, and 3 more layers gave no value. The 10 chances that a precursor reacts at a collision were 4.2 decades off, too high in 8, which misses, and is no better than guessing one value for all (rev-vdW-DF2 was 4.0 decades off, too high in 8, and misses). About half of those references are our estimates from the dose that saturates a face, whereas the calculation is for its best site. The 12 chances that H₂ or CH₄ reacts at a collision with a metal were 1.6 decades off, too high in 12, which passes (rev-vdW-DF2 was 1.0 decades off, too high in 10, and passes). The 43 full layers' densities were 27% off, which misses. On metals the outcome was right for 42 of 43 molecules that react on heating, and 18 of 27 that leave whole, which misses. Another 5 of its slowest cases hadn't ended. No rate was checked for a precursor of Mo, Ru or Hf, on a native oxide, or for any precursor on a layer.", "In r²SCAN+rVV10, 39 bound states moved by 0.02 eV on average (1% of the binding), and by 0.2 eV at most. The tops of 34 fastest reactions moved by 0.11 eV (11% of the barrier): four were lower by 0.1 to 0.5 eV, and three were higher, the worst by 0.8 and 1.2 eV. Once a slower reaction's top fell by 0.5 eV, which made it the fastest. Both searches share their potentials and their rules for sites, so they can miss the same path.", "Outside the rates, energies are electronic ones, extrapolated to no smearing, with no zero-point, thermal or entropy terms and no spin–orbit coupling. They hold for this slab and coverage, and the slab's size wasn't varied for this case.", "The face is one ideal slab, without steps, defects or impurities other than any that its description names, and it carries one such molecule in each cell.", "These are calculated steps on ideal slabs, and no forecast of whether or where a film grows, even where the methods agree. A rule that we built on such steps called 22 of 50 published cases of selective deposition rightly (44%), where always saying “no selectivity” gets 25."], "doubts": ["Some of these results are doubtful; see the notes after them."], "binding": {"value": {"quantity": "adsorption energy, which is negative where it binds. With its sign turned it's the barrier to desorption, if none lies in the way of adsorption", "eV": {"r²SCAN+rVV10": -1.56, "HSE06-D3(BJ)": -1.8, "optB88-vdW": -1.43, "rev-vdW-DF2": -1.23, "ωB97M-V": -1.59}, "agreement": "The slab's 5 methods with dispersion agree on the sign, and span 0.57 eV, or 37% of r²SCAN+rVV10's value."}, "relaxed_poses_above_the_lowest_in_r²SCAN+rVV10_eV": "0.00, 0.11, 0.34, 0.34, 0.47, 0.59. These are the relaxations' own energies, before any search for a lower magnetic state.", "held_by": "2 bonds between its Ti and the face's O and 1 bond between its Cl and the face's Ti", "shortest_distances_Å": {"its Ti to the face's O": 2.02, "its Cl to the face's Ti": 2.48}, "its_most_stretched_bond": "Ti–Cl, by 22%", "states": {"the surface alone": {"bonded_neighbours_Å": {"O71": "Ti43 1.76, Ti100 1.91", "O115": "H116 0.96, Ti100 1.81"}, "bader_charges_e": {"O71": -1.11, "O115": -1.13}, "gap_eV": {"r²SCAN+rVV10": 3.22, "HSE06-D3(BJ)": 4.4}, "band_edges_from_the_vacuum_eV": {"r²SCAN+rVV10": {"highest_filled": -7.82, "lowest_empty": -4.6}, "HSE06-D3(BJ)": {"highest_filled": -8.55, "lowest_empty": -4.15}}, "dipole_e_Å": 0.3}, "the free molecule": {"bonded_neighbours_Å": {"Ti118": "Cl122 2.17, Cl120 2.17, Cl119 2.17, Cl121 2.17"}, "bader_charges_e": {"Ti118": 2.03}, "homo_lumo_gap_eV": {"r²SCAN+rVV10": 4.07, "HSE06-D3(BJ)": 5.11}}, "the bound molecule": {"bonded_neighbours_Å": {"O71": "Ti43 1.78, Ti118 2.02, Ti100 2.08", "O115": "H116 0.96, Ti100 1.94, Ti118 2.11", "Ti118": "O71 2.02, O115 2.11, Cl122 2.22, Cl120 2.22, Cl121 2.22, Cl119 2.65"}, "bader_charges_e": {"O71": -1.17, "O115": -1.19, "Ti118": 2.15, "sum over the atoms from the gas": -0.09}, "gap_eV": {"r²SCAN+rVV10": 2.59, "HSE06-D3(BJ)": 3.64}, "dipole_e_Å": -0.22}}, "vibrations": {"method": "r²SCAN+rVV10, harmonic, with imaginary wavenumbers written as negative", "moving_atoms": "HCl4O2Ti", "zero_point_energy_less_the_reactants_eV": 0.06, "wavenumbers_per_cm": [3791, 776, 720, 579, 514, 451, 423, 418, 395, 370, 323, 247, 224, 211, 164, 151, 131, 122, 104, 91, 85, 54, 43, 30]}, "positions_Å": "Ti43 -3.01 6.45 14.40; O71 -1.81 6.90 15.63; Ti100 -0.20 8.17 15.29; O115 -0.99 8.75 16.97; H116 -0.44 9.20 17.63; Ti118 -1.67 6.88 17.64; Cl119 0.77 6.40 16.73; Cl120 -0.81 7.41 19.62; Cl121 -1.93 4.68 17.82; Cl122 -3.78 7.52 17.89"}, "reactions": [{"sort": "exchange of its Cl with the face's O–H", "equation": "O–H* + TiCl₄ → O–TiCl₃* + HCl", "reacting_bonds": {"where_the_path's_search_began": "at an O atom bonded to two Ti, with the proton of a neighbour, an OH bonded to two Ti", "bonds_to_form": ["H117–Cl119", "Ti118–O71"], "bonds_to_break": ["O50–H117"], "bonds_free_to_break_or_stay": ["Ti118–Cl119"]}, "outcome": "One saddle was found on the path.", "doubts": ["Some of these results are doubtful; see the notes after them."], "values": [{"quantity": "barrier, from the bound molecule to the highest saddle", "eV": {"r²SCAN+rVV10": 0.48, "HSE06-D3(BJ)": 0.5, "optB88-vdW": 0.43, "rev-vdW-DF2": 0.42, "ωB97M-V": 0.6}, "agreement": "The slab's 5 methods with dispersion span 0.18 eV, or 38% of r²SCAN+rVV10's value."}, {"quantity": "energy of the highest saddle, from the reactants apart", "eV": {"r²SCAN+rVV10": -1.08, "HSE06-D3(BJ)": -1.3, "optB88-vdW": -1.0, "rev-vdW-DF2": -0.8, "ωB97M-V": -0.98}, "agreement": "The slab's 5 methods with dispersion agree on the sign, and span 0.50 eV, or 46% of r²SCAN+rVV10's value."}, {"quantity": "reaction energy with all the products on the surface, from the reactants apart", "eV": {"r²SCAN+rVV10": -1.27, "HSE06-D3(BJ)": -1.52, "optB88-vdW": -1.25, "rev-vdW-DF2": -1.02, "ωB97M-V": -1.33}, "agreement": "The slab's 5 methods with dispersion agree on the sign, and span 0.50 eV, or 39% of r²SCAN+rVV10's value."}, {"quantity": "reaction energy with the by-product in the gas, from the reactants apart", "eV": {"r²SCAN+rVV10": -0.79, "HSE06-D3(BJ)": -1.06, "optB88-vdW": -0.76, "rev-vdW-DF2": -0.64, "ωB97M-V": -0.86}, "agreement": "The slab's 5 methods with dispersion agree on the sign, and span 0.42 eV, or 53% of r²SCAN+rVV10's value."}, {"quantity": "desorption energy of the by-product, which includes the surface's relaxation afterwards, with no barrier searched for", "eV": {"r²SCAN+rVV10": 0.48, "HSE06-D3(BJ)": 0.46, "optB88-vdW": 0.49, "rev-vdW-DF2": 0.38, "ωB97M-V": 0.47}, "agreement": "The slab's 5 methods with dispersion agree on the sign, and span 0.11 eV, or 23% of r²SCAN+rVV10's value."}], "states": [{"state": "the path's start", "is": "a minimum", "energy_eV": -1.56, "lengths_Å": {"H117–Cl119": 2.66, "Ti118–O71": 2.02, "O50–H117": 0.97, "Ti118–Cl119": 2.64}, "bonded_neighbours_Å": {"O50": "H117 0.97, Ti55 1.91, Ti100 2.07", "O71": "Ti43 1.78, Ti118 2.02, Ti100 2.08", "H117": "O50 0.97", "Ti118": "O71 2.02, O115 2.11, Cl121 2.22, Cl122 2.22, Cl120 2.22, Cl119 2.64", "Cl119": "Ti100 2.48, Ti118 2.64"}, "bader_charges_e": {"O50": -1.23, "O71": -1.17, "H117": 0.63, "Ti118": 2.16, "Cl119": -0.65, "sum over the atoms from the gas": -0.09}, "gap_eV": {"r²SCAN+rVV10": 2.59, "HSE06-D3(BJ)": 3.64}, "dipole_e_Å": -0.22, "other_bonds_since_the_reactants": "Ti100–Cl119 and O115–Ti118 formed"}, {"state": "the saddle", "is": "a saddle", "energy_eV": -1.08, "lengths_Å": {"H117–Cl119": 1.46, "Ti118–O71": 1.98, "O50–H117": 1.33, "Ti118–Cl119": 3.43}, "angles_deg": {"O50–H117–Cl119": 154, "Ti118–Cl119–H117": 102, "Cl119–Ti118–O71": 66}, "imaginary_wavenumber_per_cm": 502, "bonded_neighbours_Å": {"O50": "Ti55 1.83, Ti100 1.94", "O71": "Ti43 1.82, Ti118 1.98, Ti100 2.07", "H117": "Cl119 1.46", "Ti118": "O71 1.98, O115 2.00, Cl121 2.18, Cl120 2.22, Cl122 2.23", "Cl119": "H117 1.46, Ti100 2.82"}, "bader_charges_e": {"O50": -1.15, "O71": -1.19, "H117": 0.49, "Ti118": 2.15, "Cl119": -0.54}, "gap_eV": {"r²SCAN+rVV10": 3.05, "HSE06-D3(BJ)": 4.1}, "dipole_e_Å": -0.02, "other_bonds_since_the_reactants": "Ti100–Cl119 and O115–Ti118 formed"}, {"state": "the path's end", "is": "a minimum", "energy_eV": -1.27, "lengths_Å": {"H117–Cl119": 1.3, "Ti118–O71": 2.0, "O50–H117": 2.8, "Ti118–Cl119": 3.47}, "bonded_neighbours_Å": {"O50": "Ti55 1.77, Ti100 1.86", "O71": "Ti43 1.82, Ti118 2.00, Ti100 2.06", "H117": "Cl119 1.30", "Ti118": "O115 1.97, O71 2.00, Cl121 2.18, Cl120 2.22, Cl122 2.23", "Cl119": "H117 1.30"}, "bader_charges_e": {"O50": -1.09, "O71": -1.2, "H117": 0.36, "Ti118": 2.16, "Cl119": -0.35}, "gap_eV": {"r²SCAN+rVV10": 3.19, "HSE06-D3(BJ)": 4.23}, "dipole_e_Å": 0.07, "other_bonds_since_the_reactants": "O115–Ti118 formed"}, {"state": "the surface after the step", "is": "a minimum", "lengths_Å": {"Ti118–O71": 2.01}, "bonded_neighbours_Å": {"O50": "Ti55 1.80, Ti100 1.82", "O71": "Ti43 1.82, Ti118 2.01, Ti100 2.06", "Ti118": "O115 1.95, O71 2.01, Cl120 2.20, Cl121 2.20, Cl122 2.23"}, "bader_charges_e": {"O50": -1.09, "O71": -1.2, "Ti118": 2.15}, "gap_eV": {"r²SCAN+rVV10": 3.23, "HSE06-D3(BJ)": 4.38}, "band_edges_from_the_vacuum_eV": {"r²SCAN+rVV10": {"highest_filled": -8.03, "lowest_empty": -4.8}, "HSE06-D3(BJ)": {"highest_filled": -8.75, "lowest_empty": -4.37}}, "dipole_e_Å": 0.12, "other_bonds_since_the_reactants": "O115–Ti118 formed"}, {"state": "the leaving gas", "is": "a molecule of HCl", "lengths_Å": {"H117–Cl119": 1.28}, "bonded_neighbours_Å": {"H117": "Cl119 1.28", "Cl119": "H117 1.28"}, "bader_charges_e": {"H117": 0.29, "Cl119": -0.29}, "homo_lumo_gap_eV": {"r²SCAN+rVV10": 7.77, "HSE06-D3(BJ)": 8.29}}], "vibrations_at_its_top": {"method": "r²SCAN+rVV10, harmonic, with imaginary wavenumbers written as negative", "moving_atoms": "H2Cl4O3Ti", "zero_point_energy_less_the_reactants_eV": -0.09, "wavenumbers_per_cm": [3810, 1300, 837, 828, 750, 699, 597, 551, 513, 492, 465, 437, 410, 395, 313, 299, 220, 195, 183, 152, 141, 109, 100, 88, 85, 79, 56, 34, 24, -425]}, "positions_Å": {"the saddle": "Ti43 -2.97 6.44 14.40; O50 0.62 6.96 13.87; Ti55 1.52 7.28 12.31; O71 -1.73 6.90 15.64; Ti100 -0.16 8.16 15.19; O115 -0.73 8.51 17.07; H117 1.06 6.25 14.91; Ti118 -1.80 6.90 17.62; Cl119 1.25 6.00 16.34; Cl120 -1.96 4.69 17.66; Cl121 -3.84 7.63 17.92; Cl122 -0.79 7.13 19.60", "the surface after the step": "Ti43 -2.96 6.44 14.39; O50 0.57 6.98 13.82; Ti55 1.51 7.27 12.32; O71 -1.70 6.90 15.62; Ti100 -0.09 8.09 15.11; O115 -0.29 7.98 17.14; Ti118 -1.72 6.76 17.63; Cl120 -1.47 4.57 17.59; Cl121 -3.84 7.33 17.73; Cl122 -1.14 7.15 19.75"}, "notes_on_the_results": {"doubts": ["At the path's start Ti118–Cl119 parted already. No saddle was located for that, and one may lie higher."]}}, {"sort": "scission of its Ti–Cl bond", "equation": "TiCl₄ → TiCl₃* + Cl*", "reacting_bonds": {"where_the_path's_search_began": "with the molecule's Ti brought to an O atom bonded to two Ti, and its Cl to a Ti atom bonded to four O, across the bond between those", "bonds_to_form": ["Ti118–O38", "Cl120–Ti67"], "bonds_to_break": ["Ti118–Cl120"], "bonds_free_to_break_or_stay": ["O38–Ti67"]}, "outcome": "One saddle was found on the path.", "values": [{"quantity": "barrier, from the bound molecule to the highest saddle", "eV": {"r²SCAN+rVV10": 0.48, "HSE06-D3(BJ)": 0.7, "optB88-vdW": 0.54, "rev-vdW-DF2": 0.54, "ωB97M-V": 0.57}, "agreement": "The slab's 5 methods with dispersion span 0.22 eV, or 46% of r²SCAN+rVV10's value."}, {"quantity": "energy of the highest saddle, from the reactants apart", "eV": {"r²SCAN+rVV10": -1.08, "HSE06-D3(BJ)": -1.1, "optB88-vdW": -0.89, "rev-vdW-DF2": -0.69, "ωB97M-V": -1.02}, "agreement": "The slab's 5 methods with dispersion agree on the sign, and span 0.41 eV, or 38% of r²SCAN+rVV10's value."}, {"quantity": "reaction energy with all the products on the surface, from the reactants apart", "eV": {"r²SCAN+rVV10": -1.22, "HSE06-D3(BJ)": -1.28, "optB88-vdW": -1.03, "rev-vdW-DF2": -0.83, "ωB97M-V": -1.19}, "agreement": "The slab's 5 methods with dispersion agree on the sign, and span 0.45 eV, or 37% of r²SCAN+rVV10's value."}], "states": [{"state": "the saddle", "is": "a saddle", "energy_eV": -1.08, "lengths_Å": {"Ti118–O38": 1.92, "Cl120–Ti67": 2.29, "Ti118–Cl120": 3.08, "O38–Ti67": 2.05}, "angles_deg": {"Cl120–Ti118–O38": 70, "Ti67–O38–Ti118": 98, "Ti118–Cl120–Ti67": 66, "O38–Ti67–Cl120": 88}, "imaginary_wavenumber_per_cm": 56, "bonded_neighbours_Å": {"O38": "Ti118 1.92, Ti28 2.01, Ti67 2.05", "Ti67": "O24 1.81, O74 1.89, O38 2.05, O92 2.07, O109 2.19, Cl120 2.29", "Ti118": "O109 1.90, O38 1.92, Cl122 2.19, Cl121 2.32, Cl119 2.38", "Cl120": "Ti67 2.29"}, "bader_charges_e": {"O38": -1.21, "Ti67": 2.3, "Ti118": 2.17, "Cl120": -0.58, "sum over the atoms from the gas": -0.12}, "gap_eV": {"r²SCAN+rVV10": 2.9, "HSE06-D3(BJ)": 3.97}, "dipole_e_Å": -0.13, "other_bonds_since_the_reactants": "Ti28–Cl119, Ti67–O92, Ti100–Cl121 and O109–Ti118 formed"}, {"state": "the path's end", "is": "a minimum", "energy_eV": -1.22, "lengths_Å": {"Ti118–O38": 1.88, "Cl120–Ti67": 2.28, "Ti118–Cl120": 3.73, "O38–Ti67": 2.06}, "bonded_neighbours_Å": {"O38": "Ti118 1.88, Ti67 2.06, Ti28 2.07", "Ti67": "O24 1.82, O74 1.92, O38 2.06, O92 2.10, O109 2.11, Cl120 2.28", "Ti118": "O38 1.88, O109 1.92, Cl122 2.19, Cl121 2.28, Cl119 2.36", "Cl120": "Ti67 2.28"}, "bader_charges_e": {"O38": -1.19, "Ti67": 2.31, "Ti118": 2.18, "Cl120": -0.59, "sum over the atoms from the gas": -0.12}, "gap_eV": {"r²SCAN+rVV10": 2.82, "HSE06-D3(BJ)": 3.9}, "dipole_e_Å": 0.01, "other_bonds_since_the_reactants": "Ti28–Cl119, Ti67–O92, Ti100–Cl121 and O109–Ti118 formed"}]}], "rates": {"about": "Rates are by transition-state theory, from each named method's energies on r²SCAN+rVV10's structures, with a value for each temperature. The spread is the range of the methods' logarithms. rev-vdW-DF2 and optB88-vdW are close kin, so their agreement shows little. Gases are ideal, with their translation, rigid rotation, symmetry number and spin. Calculated vibrations are r²SCAN+rVV10's harmonic ones, of the whole molecule and of the surface's light atoms that it engages. A small imaginary one counts as real, and any under 50 cm⁻¹ is raised to that. Estimated vibrations come from a rule of ours, which turns a gas's rigid motions into soft vibrations and is fitted to calculated ones, so their prefactors are only typical ones. On 919 calculated states, most of them outside that fit, it misses the free energy's thermal part by 12% on average (about 13-fold in a rate at 280 °C), and by far more with bulky ligands, so it's shifted to match a like calculated state where there is one. Every site is taken to cover 0.2 nm², to match the calculated one, to ignore its neighbours and to trap each molecule that strikes it while it's empty. Desorption follows from that by detailed balance. “At once” marks a constant over kT/h, about 10¹³ s⁻¹, where this theory fails and no spread is given. A reaction's rate is how fast an unreacted site is converted for good, if that were its only reaction. A product can fall back until its by-product leaves, or until a further step uses it up, which is assumed to take a second. Only the time that a site spends unreacted is counted, so a rate can exceed that step's. The rate includes the wait for a molecule, so it can't exceed the collisions, and methods that all reach that limit may still differ on the barrier. Tunnelling, other conformers and a weakly bound molecule's free gliding are left out, so the spread isn't the whole error. These are single steps on an ideal face, and not rates of growth.", "celsius": [150, 250, 350, 450], "gas_pressure_Pa": 10, "log10_collisions_with_a_site_per_second": [4.3, 4.2, 4.2, 4.2], "the_whole_molecule": {"vibrations": "calculated", "entropy_of_adsorption_J_per_mol_K_at_250_C_and_1_bar": -184, "desorption": {"log10_prefactor_per_second_at_250_C": 17.6, "arrhenius_activation_energy_eV_at_250_C": {"r²SCAN+rVV10": 1.44, "rev-vdW-DF2": 1.11, "optB88-vdW": 1.31, "HSE06-D3(BJ)": 1.68, "ωB97M-V": 1.47}, "log10_rate_constant_per_second": {"r²SCAN+rVV10": [0.4, 3.7, 6.0, 7.5], "rev-vdW-DF2": [4.4, 7.0, 8.7, 9.9], "optB88-vdW": [2.0, 5.0, 7.0, 8.4], "HSE06-D3(BJ)": [-2.4, 1.4, 4.0, 5.8], "ωB97M-V": [0.1, 3.5, 5.7, 7.3], "spread": [6.8, 5.6, 4.7, 4.1]}}, "log10_share_of_sites_taken_if_it_did_not_react": {"r²SCAN+rVV10": [0.0, -0.1, -1.8, -3.4], "rev-vdW-DF2": [-0.4, -2.7, -4.5, -5.7], "optB88-vdW": [0.0, -0.9, -2.8, -4.3], "HSE06-D3(BJ)": [0.0, 0.0, -0.2, -1.7], "ωB97M-V": [0.0, -0.1, -1.6, -3.2], "spread": [0.4, 2.7, 4.3, 4.0]}}, "reactions": [{"equation": "O–H* + TiCl₄ → O–TiCl₃* + HCl", "vibrations": "calculated", "over_its_transition_state_from_the_bound_molecule": {"log10_prefactor_per_second_at_250_C": 13.1, "arrhenius_activation_energy_eV_at_250_C": {"r²SCAN+rVV10": 0.35, "rev-vdW-DF2": 0.29, "optB88-vdW": 0.3, "HSE06-D3(BJ)": 0.37, "ωB97M-V": 0.47}, "log10_rate_constant_per_second": {"r²SCAN+rVV10": [8.9, 9.7, 10.3, 10.7], "rev-vdW-DF2": [9.6, 10.3, 10.8, 11.1], "optB88-vdW": [9.5, 10.2, 10.7, 11.0], "HSE06-D3(BJ)": [8.7, 9.5, 10.1, 10.5], "ωB97M-V": [7.5, 8.6, 9.3, 9.8], "spread": [2.1, 1.7, 1.5, 1.3]}}, "log10_reverse_rate_constant_per_second": {"r²SCAN+rVV10": [10.7, 11.0, 11.2, 11.3], "rev-vdW-DF2": [10.4, 10.8, 11.0, 11.2], "optB88-vdW": [10.0, 10.4, 10.7, 10.9], "HSE06-D3(BJ)": [10.3, 10.7, 10.9, 11.1], "ωB97M-V": [8.8, 9.5, 9.9, 10.2], "spread": [1.9, 1.5, 1.3, 1.1]}, "desorption_of_its_by_product": {"log10_prefactor_per_second_at_250_C": 15.2, "arrhenius_activation_energy_eV_at_250_C": {"r²SCAN+rVV10": 0.4, "rev-vdW-DF2": 0.3, "optB88-vdW": 0.4, "HSE06-D3(BJ)": 0.38, "ωB97M-V": 0.39}, "log10_rate_constant_per_second": {"r²SCAN+rVV10": [10.5, 11.4, 12.0, 12.4], "rev-vdW-DF2": [11.6, 12.3, 12.8, 13.1], "optB88-vdW": [10.4, 11.3, 11.9, 12.4], "HSE06-D3(BJ)": [10.7, 11.6, 12.2, 12.6], "ωB97M-V": [10.6, 11.5, 12.1, 12.5], "spread": [1.2, 1.0, 0.9, 0.7]}}, "log10_chance_that_a_colliding_molecule_reacts_before_it_leaves": {"r²SCAN+rVV10": [0.0, 0.0, 0.0, 0.0], "rev-vdW-DF2": [0.0, 0.0, 0.0, 0.0], "optB88-vdW": [0.0, 0.0, 0.0, 0.0], "HSE06-D3(BJ)": [0.0, 0.0, 0.0, 0.0], "ωB97M-V": [0.0, 0.0, 0.0, 0.0], "spread": [0.0, 0.0, 0.0, 0.0]}, "log10_rate_per_site_per_second_if_it_were_the_only_reaction": {"r²SCAN+rVV10": [4.3, 4.2, 4.2, 4.2], "rev-vdW-DF2": [4.3, 4.2, 4.2, 4.1], "optB88-vdW": [4.3, 4.2, 4.2, 4.2], "HSE06-D3(BJ)": [4.3, 4.2, 4.2, 4.2], "ωB97M-V": [4.3, 4.2, 4.2, 4.2], "spread": [0.0, 0.0, 0.0, 0.1]}}, {"equation": "TiCl₄ → TiCl₃* + Cl*", "note": "By r²SCAN+rVV10 at 150 °C its product mostly falls back, so its rate rests on the assumed further step, and would be higher if that is quicker.", "vibrations": "calculated and estimated", "over_its_transition_state_from_the_bound_molecule": {"log10_prefactor_per_second_at_250_C": 13.1, "log10_rate_constant_per_second": {"r²SCAN+rVV10": [8.3, 9.2, 9.8, 10.3], "rev-vdW-DF2": [7.7, 8.7, 9.4, 9.9], "optB88-vdW": [7.6, 8.7, 9.4, 9.9], "HSE06-D3(BJ)": [5.7, 7.1, 8.1, 8.8], "ωB97M-V": [7.3, 8.4, 9.1, 9.7], "spread": [2.6, 2.1, 1.7, 1.5]}}, "log10_rate_per_site_per_second_if_it_were_the_only_reaction": {"r²SCAN+rVV10": [-2.5, -2.1, -3.5, -4.8], "rev-vdW-DF2": [-3.6, -5.4, -6.7, -7.6], "optB88-vdW": [-3.2, -3.5, -5.0, -6.2], "HSE06-D3(BJ)": [-4.7, -3.8, -3.4, -4.4], "ωB97M-V": [-3.2, -2.7, -3.8, -5.1], "spread": [2.2, 3.3, 3.3, 3.2]}}]}, "notes_on_the_results": {"doubts": ["This is one patch of 1.5 nm² of one glass, whose sites differ from each other and from other patches'. It has a hollow about 5 Å deep. In r²SCAN+rVV10 its three water molecules gain 1.35, 1.05 and 0.44 eV in turn, so the last is too weakly bound to stay even in moist air, and the second would probably desorb in a hot, dry reactor.", "The bound molecule has a bond far longer than in the gas (Ti–Cl, by 22%), so it's only loosely called whole."]}, "run_times": ["placing of the adsorbate's starts, by geometry alone: 4 s on 4 vCPUs (Intel Xeon).", "relaxations with a learned potential, and not DFT, 2 runs (122 atoms): 1 to 28 s each on one shared H100.", "anneals by molecular dynamics, and relaxations with a learned potential, and not DFT, 3 runs (120 to 122 atoms): 22 to 67 s each on one shared H100.", "search for poses with the learned potential PET-MAD-S 1.6.0 and D3 (122 atoms): 809 s on 16 vCPUs (AMD EPYC).", "r²SCAN+rVV10 relaxation, with the learned potential PET-MAD choosing the steps, 12 runs (117 to 122 atoms): 44 to 226 s each on 16 vCPUs (AMD EPYC, Intel Xeon).", "r²SCAN+rVV10 single point, with a search for lower electronic states, 13 runs (117 to 122 atoms): 97 to 173 s each on 16 vCPUs (AMD EPYC, Intel Xeon).", "r²SCAN+rVV10 relaxation of a molecule in the DFT code, with the learned potential PET-MAD choosing the steps, 2 runs (2 to 5 atoms): 18 to 82 s each on 8 vCPUs (AMD EPYC, Intel Xeon).", "r²SCAN+rVV10 single point of a molecule in the DFT code, with a search for lower electronic states, 2 runs (2 to 5 atoms): 29 to 46 s each on 8 vCPUs (AMD EPYC, Intel Xeon).", "search for the step's paths with the learned potential PET-MAD and D3(BJ), 2 runs (122 atoms): 2,545 to 5,796 s each on 32 vCPUs (AMD EPYC, Intel Xeon).", "first guesses at the step's saddles with the learned potential PET-MAD and D3(BJ), 2 runs (122 atoms): 321 to 348 s each on 16 vCPUs (AMD EPYC, Intel Xeon).", "searches for saddles and their ends with a learned potential, and not DFT, 6 runs (122 atoms): 32 to 201 s each on one shared H100.", "turning groups about their bonds, with no energies, 2 runs: 2 s each on 4 vCPUs (Intel Xeon).", "checks of the proposed structures with the learned potential PET-MAD and D3(BJ), 2 runs (122 atoms): 396 to 762 s each on 8 vCPUs (AMD EPYC).", "r²SCAN+rVV10 search for saddles and their ends in the DFT code, with the learned potential PET-MAD choosing the steps, 2 runs (122 atoms): 695 to 1,949 s each on 32 vCPUs (Intel Xeon).", "rev-vdW-DF2 single point of a molecule in the DFT code, with a search for lower electronic states, 2 runs (2 to 5 atoms): 19 to 39 s each on 8 vCPUs (AMD EPYC, Intel Xeon).", "optB88-vdW single point of a molecule in the DFT code, with a search for lower electronic states, 2 runs (2 to 5 atoms): 17 to 27 s each on 8 vCPUs (AMD EPYC, Intel Xeon).", "HSE06-D3(BJ) single point of a molecule in the DFT code, with a search for lower electronic states, 2 runs (2 to 5 atoms): 22 to 26 s each on 8 vCPUs (AMD EPYC, Intel Xeon).", "ωB97M-V single point of a molecule in the DFT code, with a search for lower electronic states, 2 runs (2 to 5 atoms): 50 to 71 s each on 8 vCPUs (AMD EPYC, Intel Xeon).", "rev-vdW-DF2 single point, with a search for lower electronic states, 2 runs (117 to 122 atoms): 44 to 223 s each on 16 vCPUs (AMD EPYC, Intel Xeon).", "optB88-vdW single point, with a search for lower electronic states, 2 runs (117 to 122 atoms): 42 to 61 s each on 16 vCPUs (AMD EPYC).", "HSE06-D3(BJ) single point, with a search for lower electronic states (117 atoms): 24 s on one H200.", "ωB97M-V single point, with a search for lower electronic states (117 atoms): 45 s on one H200.", "rev-vdW-DF2 single points on 4 structures in the DFT code, with a search for lower electronic states (122 atoms): 635 s on 16 vCPUs (Intel Xeon).", "optB88-vdW single points on 4 structures in the DFT code, with a search for lower electronic states (122 atoms): 337 s on 16 vCPUs (Intel Xeon).", "HSE06-D3(BJ) single points on 4 structures in the DFT code, with a search for lower electronic states (122 atoms): 93 s on one H100.", "ωB97M-V single points on 4 structures in the DFT code, with a search for lower electronic states (122 atoms): 185 s on one H100.", "rev-vdW-DF2 single points on 3 structures in the DFT code, with a search for lower electronic states (122 atoms): 274 s on 16 vCPUs (Intel Xeon).", "optB88-vdW single points on 3 structures in the DFT code, with a search for lower electronic states (122 atoms): 203 s on 16 vCPUs (AMD EPYC).", "HSE06-D3(BJ) single points on 3 structures in the DFT code, with a search for lower electronic states (122 atoms): 1,791 s on 16 vCPUs (Intel Xeon).", "ωB97M-V single points on 3 structures in the DFT code, with a search for lower electronic states (122 atoms): 17,724 s on 16 vCPUs (Intel Xeon).", "r²SCAN+rVV10 force constants by finite differences in the DFT code, 9 runs (117 to 122 atoms): 206 to 2,298 s each on 16 vCPUs (AMD EPYC, Intel Xeon).", "r²SCAN+rVV10 force constants by finite differences in the DFT code, 2 runs (2 to 5 atoms): 33 to 97 s each on 8 vCPUs (AMD EPYC).", "HSE06-D3(BJ) single point, with a search for lower electronic states (122 atoms): 1,152 s on 16 vCPUs (Intel Xeon).", "ωB97M-V single point, with a search for lower electronic states (122 atoms): 5,993 s on 16 vCPUs (Intel Xeon)."]}